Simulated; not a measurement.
{"formula": "WN2", "space_group": "Fd-3m", "property": "point defect", "of": {"defect": "interstitial N"}, "method": {"name": "HSE06 supercell at one k-point, with the atoms held where r²SCAN left them after a search in PBEsol, and corrected for its size", "program": "VASP 6.6.1, with our DFT code for the band gap and the permittivities, our DFT code for the step to the valence-band top, and pydefect 0.10.1 for the correction", "known_error": "This sort of defect wasn't checked systematically, but donors' levels deeper than 0.1 eV were 0.3 eV from measured ones on average, and anion vacancies' 0.5 eV. Any check of this hybrid's levels against measurement, here or in the notes, used r²SCAN's step from the supercell's highest filled level to the valence-band top. None was repeated with the hybrid's own step, which is used here. That step is calculated in our DFT code, and is taken to be the same in VASP."}, "notes": ["Charges from +1 to −3 were calculated, in a supercell of 48 atoms whose images lie 12.0 Å apart. There, at one mean-value k-point, away from Γ, VASP relaxed twelve defect structures with PBEsol, and then, with r²SCAN, the best at each charge that the defect held. A relaxation stops, often at its first step in the second functional, once it is predicted to gain under 4 meV more in the first or 8 meV in the second, and that gain is counted. One that runs out of steps may have up to 50 meV left. The size correction (after Kumagai and Oba) uses a static permittivity of 24.", "Only the nearest neighbours are listed, so longer bonds may be left out."], "caution": "Some of these results are doubtful; see the notes after them.", "structure": {"origin_choice": 2, "cell": {"a": 8.504}, "sites": [["W", "8a", 0.125, 0.125, 0.125], ["N", "16c", 0, 0, 0]], "relaxed_in": "r²SCAN", "starting_structure": "a calculated one from the Materials Project"}, "values": {"host_band_gap_eV": 1.38, "stable_charges": [1, 0], "further_charges_may_be_stable": true, "transition_levels": [{"charges": "+1/0", "above_valence_band_eV": null, "below_conduction_band_eV": null}]}, "ground_state": {"method": "r²SCAN", "program": "our DFT code", "energy_above_hull_meV_per_atom": 166, "magnetic_order": "none"}, "notes_on_the_results": {"notes": ["VASP then ran HSE06 on three of the defect's structures and on the perfect cell, with the atoms held. Those are the states that were stable in r²SCAN or might become so, and the hybrid hasn't tested any other charge. The valence-band top is the perfect cell's highest level, moved by HSE06's own step from its k-point to the true top, and the gap of 1.4 eV is HSE06's by our DFT code. These values leave out spin–orbit coupling, which narrows the ground state's gap by 0.05 eV. The step from the perfect cell's highest filled level to the valence-band top is 0.23 eV, by two HSE06 runs in our DFT code on r²SCAN's structures: the perfect supercell at its one k-point, and the crystal's own cell on a k-mesh. Having only one k-point shifts that level, usually downwards through the exact exchange, and counting the step from it cancels that error.", "As the Fermi level rises through the gap, the defect's charge goes from +1 to 0. (+1/0) isn't settled: at a charge of 0, the study in r²SCAN, with self-interaction taken out, traps its electron, and the hybrid binds it less than that study does, and by under 0.6 eV if at all, on a structure from that study. It isn't known whether the defect can turn negative.", "Counting from the valence-band top, the study from r²SCAN's energies, in the same gap, has (+1/0) at 0.75 eV. That study's energy at a charge of 0 isn't plain r²SCAN's, whose self-interaction tends to spread a carrier. The trapped electron's energy is taken from its orbital, as calculated in the same structure without that carrier.", "At a charge of +1, it has 1 N at 1.28 Å.", "At a charge of +1, HSE06 leaves a force of 1.7 eV/Å, net of any in the perfect cell, on an atom, so that state might gain up to some tenths of an eV by relaxing. With self-interaction taken out, the study in r²SCAN traps an electron 0.62 eV from the conduction-band bottom, at a charge of 0. Methods can differ by half an eV or more on such a carrier, even on one structure.", "These further numbers aren't settled. A state at a charge of 0 isn't counted, since a carrier is bound less than in r²SCAN with its self-interaction taken out. If it is counted, then by HSE06's own states, at +1 and 0, (+1/0) lies 0.21 eV below the conduction-band bottom.", "No starting structure put a second electron into the first one's distortion, so a state with two may lie lower than any here, which would deepen its level or add one.", "The remaining notes are on the crystal's structure and ground state.", "The crystal's relaxation moved far from the starting structure.", "The crystal's relaxation began in space group I-42d with 6 atoms in the primitive cell, and ended within 0.03 Å of the higher symmetry of space group Fd-3m.", "Another structure of this formula, one from the Materials Project in space group P6_3/mmc, lies 59 meV per atom below the crystal.", "At its size, the gap in r²SCAN is typically 20 to 40% too narrow, by our tests, and can be under half the real one."]}, "run_times": {"this_property": ["Our DFT code, r²SCAN single point (6 atoms, 6×6×6 k-mesh): 8 s on 4 vCPUs (AMD EPYC).", "Our DFT code, HSE06 single point with band energies (6 atoms, 5×5×5 k-mesh, bands at 1 k-point): 33 s on 16 vCPUs (AMD EPYC).", "Our DFT code, HSE06 single point (6 atoms, 5×5×5 k-mesh): 28 s on 16 vCPUs (AMD EPYC).", "Our DFT code, r²SCAN single point with band energies (6 atoms, 5×5×5 k-mesh, bands at 4 k-points): 5 s on 4 vCPUs (AMD EPYC).", "Our DFT code, r²SCAN DFPT Γ-point phonons, permittivity and Born charges with their ground state (6 atoms, 5×5×5 k-mesh, 8×8×8 k-mesh for the density and further k-points of its own for the field's response): 36 s on 16 vCPUs (AMD EPYC).", "pydefect, finite-size charge corrections, 20 runs: 2 to 3 s each on 4 vCPUs, summing to 46 s.", "Our DFT code, HSE06 single point of the perfect supercell for the step to the valence-band top (48 atoms, 1 k-point): 36 s on 16 vCPUs (Intel Xeon).", "Our DFT code, HSE06 single point with band edges for the step to the valence-band top (6 atoms, 150 k-points): 37 s on 16 vCPUs (Intel Xeon).", "Its runs, timed or not, include those on the perfect crystal, and the semilocal search for the defect's structures."]}}